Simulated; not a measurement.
{"formula": "LiTlY2S4", "space_group": "Cmcm", "property": "band gap", "method": {"name": "HSE06, without phonons or spin–orbit coupling, but for the values that name the coupling", "program": "dft", "known_error": "In our tests on 150 semiconductors to which it gave 1 to 4 eV, HSE06 missed the measured gap by 0.3 eV on average, and was up to about 1 eV too narrow in ionic ones."}, "notes": ["HSE06's band edges were sought on its k-mesh, at points where the ground state's bands lie at or near their edges, and where its own levels pointed to a narrower gap. So a place that symmetry doesn't fix is usually taken from those bands, and is only rough.", "The change that spin–orbit coupling makes to the gap is from HSE06 made self-consistent with it.", "Coordinates of k are in the reciprocal axes of the conventional cell."], "structure": {"cell": {"a": 4.011, "b": 13.414, "c": 14.012}, "sites": [["Li", "4c", 0, 0.1736, 0.25], ["Tl", "4c", 0, 0.8994, 0.25], ["Y", "8f", 0, 0.3655, 0.5606], ["S", "4a", 0, 0, 0], ["S", "4c", 0, 0.5777, 0.25], ["S", "8f", 0, 0.2624, 0.1061]], "relaxed_in": "r²SCAN", "starting_structure": "a calculated one from the Alexandria database"}, "values": {"band_gap_eV": 2.32, "gap_type": "indirect", "valence_top_at": "Γ", "conduction_bottom_at": "zone-boundary point k = (0, 1, 0)", "least_direct_gap_eV": 2.65, "least_direct_gap_at": "near k = (0, 0.84, 0)", "band_gap_with_spin_orbit_eV": 2.31, "least_direct_gap_with_spin_orbit_eV": 2.63}, "ground_state": {"method": "r²SCAN", "program": "dft", "energy_above_hull_meV_per_atom": 26, "band_gap_eV": 1.88, "band_gap_with_spin_orbit_eV": 1.86, "magnetic_order": "none"}, "run_times": {"this_property": ["HSE06 single point with band energies, 2 runs (16 atoms): 8 s (12 k-points, bands at 1 k-point) and 21 s (24 k-points, bands at 3 k-points) on 16 vCPUs (Intel Xeon).", "HSE06+SOC single point with band energies (16 atoms, 12 k-points, bands at 1 k-point): 76 s on 16 vCPUs (Intel Xeon).", "Together these used 28 vCPU-minutes."]}}